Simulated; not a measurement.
{"formula": "Co2Rh4Pt3", "space_group": "C2/m", "property": "band gap", "method": {"name": "HSE06, without phonons or spin–orbit coupling", "program": "dft", "known_error": "In our tests HSE06 closed several narrow gaps, of up to 0.3 eV, and an optical one of 0.75 eV. A zero can also be false where the real crystal has a lower symmetry."}, "notes": ["The remaining notes are on the crystal's structure and ground state.", "r²SCAN puts the magnetic metals Cr, Fe and Co too low in energy beside many of their compounds, so one that has been made can seem unstable, most of all where that element is among its competing phases.", "r²SCAN can give a metal moments that are too large, or that the real one lacks, and can choose the wrong order."], "values": {"band_gap_eV": 0.0}, "structure": {"cell": {"a": 11.387, "b": 3.829, "c": 6.004, "beta": 108.22}, "sites": [["Co", "4i", 0.3276, 0, 0.9976], ["Rh", "4i", 0.2218, 0, 0.3249], ["Rh", "4i", 0.4426, 0, 0.6718], ["Pt", "2a", 0, 0, 0], ["Pt", "4i", 0.115, 0, 0.6737]], "relaxed_in": "r²SCAN", "starting_structure": "a calculated one from the Alexandria database"}, "ground_state": {"method": "r²SCAN", "program": "dft", "energy_above_hull_meV_per_atom": 37, "band_gap_eV": 0.0, "band_gap_with_spin_orbit_eV": 0.0, "magnetic_order": "ferromagnetic"}, "notes_on_the_results": {"notes": ["Neither spin has a gap at the Fermi level in HSE06."]}, "run_times": {"this_property": ["HSE06 single point with band energies (9 atoms, 135 k-points, bands at 15 k-points, spin-polarised): 2.5 min on 16 vCPUs (AMD EPYC).", "HSE06 single point (9 atoms, 135 k-points, spin-polarised): 67 s on 16 vCPUs (Intel Xeon).", "Together these used 58 vCPU-minutes."]}}